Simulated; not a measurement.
{"formula": "C14H16F5N3O", "space_group": "P-1", "property": "orbital make-up of the electronic states", "method": {"name": "r²SCAN+rVV10, with Löwdin's projections of the states", "program": "our DFT code", "known_error": "In our tests on 61 crystals, our DFT code and VASP agreed within 0.05 eV on a centre and 1 point on a share nine times in ten, but another choice of orbitals often changes a share by 10 to 60% of itself, and typically moves a centre by 0.1 eV, or by 0.3 for an early metal's d and 0.7 for a metal's p."}, "notes": ["Our DFT code projects the states on free atoms' orbitals, made orthogonal by Löwdin's method, and our own script averages over energy, so counts and shares are approximate.", "A shell's centre is the mean energy of the middle 80% of its filled states, over all its element's atoms, and its marks are the means around their 10% and 90% points. Its count includes its share of the bonds, so a formally empty shell has one too.", "What a shell has below the lowest energy that is counted, as in the 2s bands of N, O and F, is left out, so its count can be short.", "Energies are from the valence-band top, and states are counted down to −12 eV. A shell may have gaps between its marks, so its centre is a mean and needn't be a level. Weight in a distant band can pull a mark far out, and the centre too.", "The shares of the highest filled and the lowest empty state are means over any states that are degenerate with them. Those within 0.3 eV can differ, since a flatter band nearby can outweigh that state.", "The rest of the states lies in shells that aren't named, such as most elements' outer s, or in no orbital, as between the atoms.", "The remaining notes are on the crystal's structure and ground state.", "In a crystal of molecules, the gap in r²SCAN+rVV10 was typically 35 to 45% narrower than by G₀W₀ in our tests."], "structure": {"cell": {"a": 8.099, "b": 8.454, "c": 11.977, "alpha": 98.3, "beta": 111.04, "gamma": 101.54}, "sites": [["C", "2i", 0.0121, 0.3336, 0.2534], ["C", "2i", 0.0376, 0.7234, 0.6574], ["C", "2i", 0.0733, 0.347, 0.4659], ["C", "2i", 0.1171, 0.9734, 0.1418], ["C", "2i", 0.1709, 0.4593, 0.2831], ["C", "2i", 0.2183, 0.008, 0.3715], ["C", "2i", 0.2312, 0.4751, 0.4986], ["C", "2i", 0.2244, 0.5128, 0.1849], ["C", "2i", 0.2399, 0.9316, 0.2566], ["C", "2i", 0.2498, 0.4036, 0.0074], ["C", "2i", 0.2843, 0.3162, 0.817], ["C", "2i", 0.2776, 0.5296, 0.4073], ["C", "2i", 0.4403, 0.9839, 0.2749], ["C", "2i", 0.4541, 0.2298, 0.0038], ["H", "2i", -0.0246, 0.9488, 0.1345], ["H", "2i", 0.0753, 0.9706, 0.3607], ["H", "2i", 0.1176, 0.8976, 0.0602], ["H", "2i", 0.1619, 0.4735, 0.956], ["H", "2i", 0.1664, 0.1041, 0.1431], ["H", "2i", 0.1848, 0.386, 0.7841], ["H", "2i", 0.2235, 0.1872, 0.7637], ["H", "2i", 0.264, 0.143, 0.3898], ["H", "2i", 0.3021, 0.9682, 0.4505], ["H", "2i", 0.3829, 0.0967, 0.9754], ["H", "2i", 0.4085, 0.3667, 0.8029], ["H", "2i", 0.4317, 0.7499, 0.0254], ["H", "2i", 0.4578, 0.9424, 0.1905], ["H", "2i", 0.4894, 0.1192, 0.3026], ["H", "2i", 0.5039, 0.27, 0.1034], ["H", "2i", 0.4757, 0.067, 0.6533], ["O", "2i", 0.179, 0.754, 0.2473], ["N", "2i", 0.2353, 0.6617, 0.168], ["N", "2i", 0.2733, 0.3977, 0.12], ["N", "2i", 0.3293, 0.3238, 0.9465], ["F", "2i", 0.0293, 0.2899, 0.5523], ["F", "2i", 0.0992, 0.7356, 0.8646], ["F", "2i", 0.1874, 0.8485, 0.6889], ["F", "2i", 0.3371, 0.5438, 0.6173], ["F", "2i", 0.4315, 0.6519, 0.4424]], "relaxed_in": "r²SCAN+rVV10", "starting_structure": "a measured one from the Crystallography Open Database"}, "values": {"filled_shells": {"C 2p": {"electrons_per_atom": 2.5, "centre_eV": -5.72, "lower_mark_eV": -9.5, "upper_mark_eV": -2.3}, "H 1s": {"electrons_per_atom": 0.6, "centre_eV": -5.26, "lower_mark_eV": -8.6, "upper_mark_eV": -3.2}, "O 2p": {"electrons_per_atom": 4.3, "centre_eV": -4.52, "lower_mark_eV": -8.9, "upper_mark_eV": -0.6}, "N 2p": {"electrons_per_atom": 3.3, "centre_eV": -4.24, "lower_mark_eV": -8.8, "upper_mark_eV": -0.6}, "F 2p": {"electrons_per_atom": 5.0, "centre_eV": -7.18, "lower_mark_eV": -10.0, "upper_mark_eV": -4.5}}, "shares_within_0.3_eV_of_the_valence_band_top_percent": {"N 2p": 55, "O 2p": 25, "C 2p": 13, "H 1s": 5, "the rest": 2}, "shares_within_0.3_eV_of_the_conduction_band_bottom_percent": {"C 2p": 68, "N 2p": 14, "F 2p": 6, "O 2p": 2, "H 1s": 1, "the rest": 9}, "shares_of_the_highest_filled_state_percent": {"N 2p": 57, "O 2p": 24, "C 2p": 11, "H 1s": 5, "the rest": 2}, "shares_of_the_lowest_empty_state_percent": {"C 2p": 72, "N 2p": 15, "F 2p": 5, "O 2p": 2, "H 1s": 1, "the rest": 5}}, "ground_state": {"method": "r²SCAN+rVV10", "program": "our DFT code", "energy_above_hull_meV_per_atom": 389, "magnetic_order": "none"}, "notes_on_the_results": {"notes": ["The remaining notes are on the crystal's structure and ground state.", "Its volume ends 7% smaller than in the measured structure from which it began. The calculation leaves out thermal and zero-point expansion."]}, "run_times": {"this_property": ["Our DFT code, r²SCAN+rVV10 single point with density of states (78 atoms, 36 k-points, 280-point k-mesh for the density of states): 4.5 min on 16 vCPUs (Intel Xeon)."]}}